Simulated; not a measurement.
{"formula": "Ca2MnVO6", "space_group": "P2_1/m", "property": "relaxed structure and formation energy", "method": {"name": "r²SCAN+U (U = 1.7 eV on Mn and 1 eV on V)", "program": "dft", "known_error": "On oxides and halides with a U in our tests, it missed measured formation enthalpies by 0.03 eV per atom and volumes by 1% on average. Its competing phases and elements may have used any of our builds. Put on one zero, their energies agreed within 0.13 meV per atom in nine of ten, but about one magnetic run in fifty ended in another state."}, "notes": ["A learned potential took the relaxation's first steps, and DFT finished it. No distortion of lower symmetry was looked for, except any that an order of spins or orbitals brings, so the crystal may be unstable against one.", "The hull is built from a list of measured and predicted phases of these elements, in the same method. Most of those were relaxed by a learned potential and then loosely by DFT, which in a few left the potential's cell as it was.", "The energies of the metals with a U, and of O₂, F₂ and Cl₂, each have a shift that is fitted to measured formation enthalpies.", "A label such as Ca1 counts that element's sites, in the structure's order.", "The formation energy is relative to fcc Ca, Mn's fitted energy, V's fitted energy and O₂'s fitted energy.", "Our list of phases has no other structure of this formula, so none was compared.", "Its gap is called direct or indirect in the zone of the magnetic cell, which is twice as large as the crystal's primitive cell and folds its bands.", "In our tests on oxides, the gap in r²SCAN with a U missed measured ones by 0.5 eV on average, and was about as often too wide as too narrow.", "r²SCAN+U can choose the wrong magnetic order, or give one to a crystal that really has none."], "caution": "Some of these results are doubtful; see the notes after them.", "structure": {"cell": {"a": 5.352, "b": 7.405, "c": 5.499, "beta": 93.03}, "sites": [["Ca", "2e", 0.0052, 0.25, 0.4448], ["Ca", "2e", 0.4903, 0.25, 0.9519], ["Mn", "2a", 0, 0, 0], ["V", "2d", 0.5, 0, 0.5], ["O", "2e", 0.5794, 0.25, 0.5197], ["O", "2e", 0.9226, 0.25, 0.0143], ["O", "4f", 0.2293, 0.0395, 0.6846], ["O", "4f", 0.2985, 0.041, 0.2118]], "relaxed_in": "r²SCAN+U (U = 1.7 eV on Mn and 1 eV on V)", "before_relaxation": {"source": "a guess, made by putting other elements into a known structure and scaling its cell", "space_group": "P2_1/m", "cell": {"a": 5.325, "b": 7.435, "c": 5.537, "beta": 93.89}, "sites": [["Ca", "2e", 0.006, 0.25, 0.4337], ["Ca", "2e", 0.482, 0.25, 0.9526], ["Mn", "2a", 0, 0, 0], ["V", "2d", 0.5, 0, 0.5], ["O", "2e", 0.5977, 0.25, 0.528], ["O", "2e", 0.9049, 0.25, 0.0279], ["O", "4f", 0.2192, 0.0485, 0.6852], ["O", "4f", 0.2981, 0.0484, 0.2028]]}}, "values": {"formation_energy_eV_per_atom": -2.755, "energy_above_hull_meV_per_atom": 65, "band_gap_eV": 0.9, "gap_is_direct": false, "least_direct_gap_eV": 1.0, "density_g_per_cm3": 4.3, "volume_Å3_per_atom": 10.88, "magnetic_order": "antiferromagnetic", "kind_of_order_is_decided_in_this_method": true, "net_moment_μB_per_formula_unit": 0.0, "dimensions_of_bonding": 3, "is_polar": false, "nearest_neighbours_Å": {"V–O": 1.84, "Mn–O": 1.9, "Ca–O": 2.32}, "neighbours": {"Ca1 and Ca2": "8 O at 2.32 to 2.61 Å [more O from 3.08 Å]", "Mn": "6 O (2 at 1.90, 2 at 1.95 and 2 at 2.20 Å) [MnO₆ octahedron, uneven bonds]", "V": "6 O (2 at 1.84, 2 at 1.89 and 2 at 1.90 Å) [VO₆ octahedron]", "O1": "2 V at 1.90 Å (154° apart) and 2 Ca at 2.34 and 2.45 Å", "O2": "2 Mn at 1.90 Å (154° apart) and 2 Ca at 2.32 and 2.39 Å", "O3": "1 V at 1.84 Å, 1 Mn at 2.20 Å and 3 Ca (1 at 2.33, 1 at 2.52 and 1 at 2.57 Å)", "O4": "1 V at 1.89 Å, 1 Mn at 1.95 Å (V–O–Mn 153°) and 3 Ca (1 at 2.38, 1 at 2.59 and 1 at 2.61 Å)"}, "shortest_distances_of_other_pairs_Å": {"Ca–Mn": 3.07, "Ca–V": 3.1, "Mn–Mn": 3.7, "V–V": 3.7, "Ca–Ca": 3.71, "Mn–V": 3.73}, "lowest_mixture_of_other_formulas": [{"formula": "Ca10V6O25", "space_group": "P-6", "share_of_atoms": 0.512, "formation_energy_eV_per_atom": -3.032, "structure_is_from": "the Materials Project"}, {"formula": "CaMn2O4", "space_group": "Pbcm", "share_of_atoms": 0.35, "formation_energy_eV_per_atom": -2.469}, {"formula": "Ca2V2O7", "space_group": "P-1", "share_of_atoms": 0.138, "formation_energy_eV_per_atom": -2.925, "structure_is_from": "the Materials Project"}], "energy_above_that_mixture_meV_per_atom": 65}, "notes_on_the_results": {"notes": ["Through its 8 O, Ca1 shares faces with 2 Mn, edges with 4 Ca and 4 V, and corners with 6 Ca and 2 Mn. Through its 8 O, Ca2 shares faces with 2 V, edges with 4 Ca and 4 Mn, and corners with 6 Ca and 2 V. Through its 6 O, Mn shares faces with 2 Ca, edges with 4 Ca, and corners with 2 Ca, 2 Mn (Mn–O–Mn 154°) and 4 V. Through its 6 O, V shares faces with 2 Ca, edges with 4 Ca, and corners with 2 Ca, 4 Mn and 2 V (V–O–V 154°).", "Occupations of the d shells' natural orbitals, out of 1 for each spin, with U = 1.7 eV on Mn and 1 eV on V: Mn, majority 0.99 × 3, 0.96, 0.43 and minority 0.26, 0.15, 0.11, 0.09, 0.07; V, 0.39, 0.36, 0.29, 0.28, 0.26 in both spins.", "The electrons with a U may settle in several states, and this is the lowest that a search found in this cell."]}, "run_times": {"relaxation_and_ground_state": ["The learned potential PET-OMat, first guess at the structure, which DFT may not use (20 atoms): 8 s on 4 vCPUs (AMD EPYC).", "r²SCAN+U single point, 4 runs (spin-polarised): from 22 s (20 atoms, 45 k-points) to 34 s (40 atoms, 12 k-points, light settings) on 4 vCPUs (AMD EPYC), summing to 1.9 min.", "r²SCAN+U single point, 18 runs (spin-polarised): from 11 s (20 atoms, 96 k-points, light settings) to 48 s (40 atoms, 96 k-points) on 16 vCPUs (AMD EPYC), summing to 7.8 min.", "r²SCAN+U search for the lowest filling of the orbitals, 2 runs (spin-polarised, light settings): 36 s (40 atoms, 6 k-points) and 85 s (20 atoms, 12 k-points) on 4 vCPUs (AMD EPYC).", "r²SCAN+U relaxation, 2 runs (spin-polarised): 31 s (20 atoms, 96 k-points, 6 steps) and 63 s (40 atoms, 48 k-points, 5 steps) on 16 vCPUs (AMD EPYC).", "r²SCAN+U single point with band energies, 2 runs (40 atoms, 96 k-points, spin-polarised): 49 s (bands at 16 k-points) and 1.7 min (bands at 87 k-points) on 16 vCPUs (AMD EPYC).", "Together these used 3.4 vCPU-hours."]}}